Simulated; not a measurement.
{"formula": "Mg3Rh", "space_group": "P6_3cm", "property": "relaxed structure and formation energy", "method": {"name": "r²SCAN", "program": "dft", "known_error": "On alloys and other crystals with few anions or none in our tests, it missed measured formation enthalpies by 0.05 eV per atom and volumes by 1.5% on average. Its competing phases and elements may have used one too. Put on one zero, their energies agreed within 0.13 meV per atom in nine of ten, but about one magnetic run in fifty ended in another state."}, "notes": ["A learned potential took the relaxation's first steps, and DFT finished it. No distortion of lower symmetry was looked for, except any that an order of spins or orbitals brings, so the crystal may be unstable against one.", "The hull is built from a list of measured and predicted phases of these elements, in the same method. Most of those were relaxed by a learned potential and then loosely by DFT, which in a few left the potential's cell as it was.", "In our tests the cohesive energies of 22 transition metals missed by 0.4 eV per atom on average, and a compound carries its elements' errors in proportion.", "The states at the Fermi level are averaged over about 0.1 eV.", "A label such as Mg1 counts that element's sites, in the structure's order.", "The formation energy is relative to hcp Mg and fcc Rh."], "structure": {"cell": {"a": 7.902, "c": 8.185}, "sites": [["Mg", "2a", 0, 0, 0], ["Mg", "4b", "1/3", "2/3", 0.1147], ["Mg", "6c", 0.2845, 0, 0.2392], ["Mg", "6c", 0.3743, 0, 0.8978], ["Rh", "6c", 0.3277, 0, 0.5694]], "relaxed_in": "r²SCAN", "before_relaxation": {"source": "a measured one from the Crystallography Open Database", "space_group": "P6_3cm", "cell": {"a": 7.905, "c": 8.256}, "sites": [["Mg", "2a", 0, 0, 0], ["Mg", "4b", "1/3", "2/3", 0.1072], ["Mg", "6c", 0.2865, 0, 0.2355], ["Mg", "6c", 0.3738, 0, 0.8926], ["Rh", "6c", 0.3279, 0, 0.5632]]}}, "values": {"formation_energy_eV_per_atom": -0.337, "energy_above_hull_meV_per_atom": 4, "cohesive_energy_eV_per_atom": 2.98, "band_gap_eV": 0.0, "states_at_fermi_level_per_eV_per_atom": 0.41, "unenhanced_sommerfeld_coefficient_mJ_per_K2_per_mol_of_atoms": 0.97, "density_g_per_cm3": 3.96, "volume_Å3_per_atom": 18.44, "magnetic_order": "none", "dimensions_of_bonding": 3, "is_polar": true, "nearest_neighbours_Å": {"Mg–Rh": 2.65}, "neighbours": {"Mg1": "3 Rh at 2.65 Å and 9 Mg (3 at 2.98, 3 at 3.07 and 3 at 3.10 Å) [distorted icosahedron]", "Mg2": "3 Rh at 2.68 Å and 9 Mg (3 at 3.02, 3 at 3.06 and 3 at 3.40 Å)", "Mg3": "3 Rh (1 at 2.72 and 2 at 2.81 Å) and 8 Mg at 2.88 to 3.10 Å", "Mg4": "4 Rh (1 at 2.71, 1 at 2.74 and 2 at 3.13 Å) and 9 Mg at 2.88 to 3.40 Å", "Rh": "10 Mg at 2.65 to 3.13 Å"}, "lowest_mixture_of_other_formulas": [{"formula": "Mg2Rh", "space_group": "I4/mmm", "share_of_atoms": 0.536, "formation_energy_eV_per_atom": -0.429, "structure_is_from": "the Materials Project"}, {"formula": "Mg11Rh2", "space_group": "I-43m", "share_of_atoms": 0.464, "formation_energy_eV_per_atom": -0.239, "structure_is_by_analogy": true}], "energy_above_that_mixture_meV_per_atom": 4}, "measured": ["Measured at an unlisted temperature: a = 7.905 Å and c = 8.256 Å (Zeitschrift für Naturforschung B 59, 251, 2004; COD 7222583). The relaxed volume is 0.9% smaller. In the measured cell, the relaxed fractional coordinates put every atom within 0.05 Å of its measured place.", "Measured: volume 18.62 Å³/atom (diffraction)."], "notes_on_the_results": {"notes": ["Another structure of this formula, one built by analogy with a form of Mg₃Ir, in space group P6_3/mmc, lies 17 meV per atom above the crystal.", "The relaxed crystal is itself among the listed phases, one from the Materials Project, and the Materials Project or the COD lists a sample in its space group.", "No lower state came from starting with parallel or opposed spins."]}, "run_times": {"relaxation_and_ground_state": ["r²SCAN single point, 3 runs (24 atoms): from 13 s (5×5×5 k-mesh, light settings) to 38 s (3×3×3 k-mesh, spin-polarised) on 4 vCPUs (AMD EPYC), summing to 68 s.", "r²SCAN single point, 9 runs: from 11 s (24 atoms, 180 k-points, light settings) to 66 s (48 atoms, 90 k-points, spin-polarised, light settings) on 16 vCPUs (AMD EPYC), summing to 4.2 min.", "r²SCAN relaxation, 2 runs (24 atoms): 19 s (5×5×5 k-mesh, 4 steps) and 24 s (294 k-points, 6 steps) on 16 vCPUs (AMD EPYC).", "r²SCAN single point with band energies (24 atoms, 5×5×5 k-mesh, bands at 72 k-points): 28 s on 16 vCPUs (AMD EPYC).", "Together these used 90 vCPU-minutes."]}}